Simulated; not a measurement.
{"formula": "Ba3YPtRuO9", "space_group": "C2/m", "property": "refractive index and optical absorption", "method": {"name": "r²SCAN by independent particles, moved to HSE06's gap, without excitons, local fields, phonons or spin–orbit coupling", "program": "dft", "known_error": "We have no test on magnets, and in our tests on 54 other crystals with direct gaps over 1.2 eV, it missed the refractive index measured below the gap by 3% on average."}, "notes": ["Spin–orbit coupling, which is left out, may change the gap and this spectrum.", "The onsets share the error of HSE06's gap. In our one test on a magnet of a 4d or 5d metal HSE06's gap was about 2 eV wider than the measured one, and in 44 magnetic insulators of 3d metals it missed by 0.7 eV on average.", "The remaining notes are on the crystal's structure and ground state.", "With spin–orbit coupling a gap in r²SCAN is usually too narrow, so it needn't be nearer the real one than the gap without.", "The magnetic orders were compared without spin–orbit coupling, which is strong on Ru, and can change which is lowest.", "r²SCAN can choose the wrong magnetic order, or give one to a crystal that really has none."], "caution": "Some of these results are doubtful; see the notes after them.", "structure": {"cell": {"a": 10.204, "b": 5.895, "c": 14.769, "beta": 91.3}, "sites": [["Ba", "4i", 0.0027, 0, 0.242], ["Ba", "4i", 0.3303, 0, 0.3988], ["Ba", "4i", 0.3365, 0, 0.0847], ["Y", "2a", 0, 0, 0], ["Y", "2c", 0, 0, 0.5], ["Pt", "4i", 0.3282, 0, 0.8365], ["Ru", "4i", 0.3394, 0, 0.656], ["O", "4i", 0.1658, 0, 0.9079], ["O", "4i", 0.1904, 0, 0.5752], ["O", "4i", 0.4841, 0, 0.7517], ["O", "8j", 0.075, 0.2634, 0.4088], ["O", "8j", 0.096, 0.2622, 0.0834], ["O", "8j", 0.2424, 0.2746, 0.2592]], "relaxed_in": "r²SCAN", "starting_structure": "a calculated one from the Materials Project"}, "values": {"refractive_index_at_long_wavelengths": 2.31, "electronic_permittivity": 5.33, "refractive_index_at_589_nm": 2.66, "refractive_index_at_589_nm_by_polarisation": {"along b": 2.38, "at 6° from a": 2.42, "nearly perpendicular to the ab plane": 3.16}, "birefringence_at_long_wavelengths": 0.236, "birefringence_at_589_nm": 0.783, "abbe_number": null, "onset_of_direct_absorption_at_1_per_μm_eV": 1.78, "onset_above_band_gap_eV": 0.12, "onset_of_direct_absorption_at_10_per_μm_eV": 2.12, "direct_absorption_at_589_nm_per_μm": 9.2, "efficiency_of_an_ideal_solar_cell_0.5_μm_thick_by_direct_absorption_percent": 25.4}, "ground_state": {"method": "r²SCAN", "program": "dft", "energy_above_hull_meV_per_atom": 8, "magnetic_order": "antiferromagnetic"}, "notes_on_the_results": {"notes": ["Every transition is moved up by 0.95 eV, which makes the least direct gap 1.68 eV, as in HSE06. That is also its band gap, to within 0.02 eV.", "The transition across r²SCAN's least direct gap is forbidden or nearly so: its Kane energy 2|p|²/m is under 0.01 eV. No transition at that point up to 3.0 eV higher has a mean Kane energy of 1 eV.", "Some polarisation reaches 1 per μm at 1.76 eV, and at 2.01 eV all of them do, a spread of 0.25 eV. The first polarisation lies at 15° from c and the last along b, 90° apart.", "Up to 9 eV, the mean ε₂, smoothed, has 5 peaks, of which the lowest in energy and the most prominent are 2.2 at 2.4 eV, 2.7 at 4.1 eV, 5.2 at 6.1 eV and 6.1 at 7.3 eV.", "Light of 589 nm lies above the direct gap, so the index there is the real part of a complex one, which we haven't tested and which can change fast with the wavelength. The mean index doesn't rise from 656 nm to 486, where it is 2.57 and 2.15, so it has no Abbe number.", "The mean indices, the absorption, its onsets and the efficiency are from n and k averaged over the three principal polarisations, whose permittivities are the eigenvalues of the complex tensor. The electronic permittivity is the mean of those eigenvalues in the static limit, and so needn't be the mean index squared. At 589 nm the three polarisations have indices of 2.38, 2.44 and 3.15, and coefficients 4πk/λ of 2.6, 3.5 and 22 per μm. The principal polarisations aren't all linear here, so their indices differ from those of linear ones, which give the birefringence. The onsets that are given for single polarisations are for linear ones, which needn't be these. Where the polarisations differ much, a real film or powder can be far from their mean, depending on its grains' size and orientation.", "Sunlight (AM1.5G) offers 23.7 mA/cm² above the band gap of 1.66 eV, of which a film 500 nm thick on a mirror, with no reflection at its front, absorbs 20.4. With only the radiative loss of a perfect absorber with that gap, a film's efficiency would be 25.4%. That is as uncertain as the absorption near the edge.", "The shift exceeds the gap that it corrects, so the strength of the absorption near the edge is uncertain. Where that absorption is strong, the index is uncertain too, even at long wavelengths. In a magnet one shift for all transitions is crude, and those within an ion's own shell, which colour many such crystals, are missing. If p, d or f levels of Pt form a band edge, spin–orbit coupling mixes them, which can brighten a weak or forbidden transition, though not one that parity forbids, and can shrink the spread between polarisations.", "The remaining notes are on the crystal's structure and ground state.", "The crystal's relaxation began in space group P-3m1 with 30 atoms in the primitive cell, and didn't keep that symmetry.", "The ground state's band edges weren't searched for again with spin–orbit coupling, so its gap with that may be too wide.", "Without a U, the gap in r²SCAN of a compound with moments on an open d shell can be several times too narrow."]}, "run_times": {"this_property": ["HSE06 single point with band energies (60 atoms, 6 k-points, bands at 8 k-points, spin-polarised): 2.5 min on 32 vCPUs (AMD EPYC).", "r²SCAN single point with independent-particle optics, 2 runs (60 atoms, 48 k-points, spin-polarised): 3.4 min (1 k-point for the optics, 197 empty bands) and 2.1 h (306 empty bands) on 16 vCPUs (AMD EPYC).", "Together these used 37 vCPU-hours."]}}